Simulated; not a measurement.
{"formula": "Ta4Mn3Co", "space_group": "Pmmm", "property": "electric field gradients and quadrupole couplings", "method": {"name": "r²SCAN", "program": "dft", "known_error": "In our tests on 74 crystals, none a known magnet or with a U, 83 quadrupole couplings lay typically 10% from the measured ones, but small ones can be far off, and in four salts with nearly degenerate d orbitals Fe's Mössbauer splittings were mostly 1.6 to 3 times too large."}, "notes": ["The gradients are for atoms at rest. Vzz is the tensor's principal value of largest size. A coupling is the size of eQVzz/h, for the isotope's tabulated quadrupole moment Q (Stone, IAEA, INDC(NDS)-0833, 2021). A site's number counts its element's sites in the structure's order.", "Spin–orbit coupling is left out, which can move the gradients at and beside Ta. In our tests it moved some heavy elements' by next to nothing, and Bi's in Bi₂Se₃ by over half.", "The gradients are those of the magnetic state, whose order, uneven filling of the orbitals or slight distortion can give a site a gradient or an asymmetry that the structure's symmetry forbids. Where it makes a site's atoms differ, the largest is given. An NQR line leaves out the hyperfine field of that order, which would split it.", "The remaining notes are on the crystal's structure and ground state.", "r²SCAN puts the magnetic metals Cr, Fe and Co too low in energy beside many of their compounds, so one that has been made can seem unstable, most of all where that element is among its competing phases.", "r²SCAN can give a metal moments that are too large, or that the real one lacks, and can choose the wrong order."], "caution": "Some of these results are doubtful; see the notes after them.", "structure": {"cell": {"a": 3.05, "b": 4.32, "c": 8.626}, "sites": [["Ta", "1a", 0, 0, 0], ["Ta", "1c", 0, 0, 0.5], ["Ta", "2r", 0, 0.5, 0.2479], ["Mn", "1f", 0.5, 0.5, 0], ["Mn", "2s", 0.5, 0, 0.2505], ["Co", "1h", 0.5, 0.5, 0.5]], "relaxed_in": "r²SCAN", "starting_structure": "a calculated one from the Alexandria database"}, "values": {"sites": {"Ta1": {"Vzz_1e21_V_per_m2": 0.45, "asymmetry": 0.23, "isotope": "181Ta", "quadrupole_coupling_size_MHz": 34.9, "highest_NQR_line_MHz": 7.43}, "Ta2": {"Vzz_1e21_V_per_m2": 7.34, "asymmetry": 0.42, "isotope": "181Ta", "quadrupole_coupling_size_MHz": 562, "highest_NQR_line_MHz": 118}, "Ta3": {"Vzz_1e21_V_per_m2": 3.53, "asymmetry": 0.72, "isotope": "181Ta", "quadrupole_coupling_size_MHz": 271, "highest_NQR_line_MHz": 54.8}, "Mn1": {"Vzz_1e21_V_per_m2": 0.17, "asymmetry": 0.28, "isotope": "55Mn", "quadrupole_coupling_size_MHz": 1.38, "highest_NQR_line_MHz": 0.408}, "Mn2": {"Vzz_1e21_V_per_m2": -0.33, "asymmetry": 0.48, "isotope": "55Mn", "quadrupole_coupling_size_MHz": 2.6, "highest_NQR_line_MHz": 0.748}, "Co": {"Vzz_1e21_V_per_m2": 0.57, "asymmetry": 0.43, "Vzz_axis": "along a", "isotope": "59Co", "quadrupole_coupling_size_MHz": 5.84, "highest_NQR_line_MHz": 1.23}}}, "ground_state": {"method": "r²SCAN", "program": "dft", "energy_above_hull_meV_per_atom": 19, "magnetic_order": "ferromagnetic"}, "notes_on_the_results": {"notes": ["At Co, a coarser mesh of k-points changes the gradient by 6%.", "By Löwdin's projections, Co's d orbitals hold 7.70 electrons, and dxy + dx²−y² − (dxz + dyz)/2 − dz² is +0.02, with z along the axis of Vzz. These counts move charge from anions to cations, so they compare only between sites with like neighbours, and to about 0.03 electron. A positive imbalance makes Vzz more positive, but uneven p orbitals, which aren't counted, often outweigh it.", "At Ta1, Ta2, Ta3, Mn1 and Mn2, a coarser mesh of k-points may change the gradient by up to a quarter, or by 0.04 × 10²¹ V/m² where it is small."]}, "run_times": {"this_property": ["r²SCAN single point with electric field gradients, 2 runs (8 atoms, spin-polarised): 60 s (1,632 k-points) and 2.0 min (3,458 k-points) on 16 vCPUs (AMD EPYC).", "r²SCAN single point (8 atoms, 768 k-points, spin-polarised): 40 s on 16 vCPUs (AMD EPYC).", "Together these used 59 vCPU-minutes."]}}